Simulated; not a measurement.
{"material": "amorphous SiO₂/largely crystalline HfO₂ with an oxide layer of Ti, at 3.6×10¹⁴ cations/cm²", "family": "thinner and thicker dipole layers between amorphous silica and largely crystalline hafnia", "design": {"dopant": "Ti", "codopant": null, "share": 50, "cations": 4}, "added_cations_1e14_per_cm2": {"Ti": 3.63}, "method": "Learned potentials made this structure. NEP89 quenched the two films, and PET-MAD relaxed them, and then, with every mass set to 25 u, melted the middle of the stack at 5000 K, held it at 3200 K for 4.5 ps, cooled it to 1400 K in 9 ps and then to 100 K, and relaxed it. r²SCAN at 500 eV (PAW, Γ point, dipole correction) then relaxed it for up to 12 steps, towards 0.12 eV/Å. Atoms tagged 0 stayed where the potentials put them, and those tagged 2 moved as one body. The undoped stacks' and crystalline oxides' values were calculated beforehand in the DFT code, with the same PAW files. A threshold shift is the vacuum step of a blank, which is the same stack with a layer of HfO₂, less this stack's. The blank's layer has as many cations as this one. What HSE06 adds to the blank is taken from a blank with eight. No cell was tested for whether bonds still join the silica to the hafnia.", "check_against_measurements": "At this dose the method failed its check. With La, Al and Y, mean shifts from the blank were 0.165 V off, where predicting no shift gives 0.166, though the three came out in the measured order. From the stack with no layer, which wasn't the check's zero, they were 0.05 V off. The measured values were interpolated or scaled from other doses, and the other elements and quantities are unchecked at this one. Measured with Ti alone, in other stacks: about +0.25 V for 1 nm of its oxide (Maeng et al., Applied Physics Letters 96, 082905, 2010).", "limits": "There is no silicon channel, gate metal or fixed charge, and the layer was put at the interface by hand. The potentials have no explicit long-range electrostatics. PET-MAD's energies favour large dipoles more than r²SCAN's do, so it probably exaggerates differences between layers. The slab's free faces can set its gap. The melt's height is fixed by an assumed volume for each oxide, which the added thickness mostly repeats.", "note": "This is one small glass. Its step scatters from glass to glass by 0.6 to 1.2 V, depending on the layer, so only the mean of many is a prediction. A state's shares are as the DFT code divides it among the atoms, and another division would give other shares.", "zero_of_the_shifts": "The blank only adds HfO₂ to HfO₂, which should shift nothing, yet its vacuum step lies 0.21 ± 0.05 V from that of the stack with no layer, for an unknown cause. So the zero of these shifts is unsure by about that much, and those from the blank were mostly more negative than the measured ones. This layer's mean shift is negative from the blank and positive from the stack with no layer, so the calculation doesn't show which way it moves a threshold.", "threshold_shift_of_all_cells_V": {"mean": -0.083, "standard_error": 0.065, "cells": 126, "mean_from_the_stack_with_no_layer": 0.122}, "r2SCAN": {"vacuum_step_hafnia_less_silica_eV": -1.28, "slab_gap_eV": 3.643, "highest_filled_state_shares": {"Si": 0.0, "O": 0.95, "Hf": 0.05, "Ti": 0.0}, "lowest_empty_state_shares": {"Si": 0.01, "O": 0.19, "Hf": 0.02, "Ti": 0.78}, "threshold_shift_V": -0.076, "largest_force_left_eV_per_angstrom": 0.096, "dopants": {"Ti": {"effective_coordination_number": 4.07, "oxygen_bond_angstrom": 1.833, "share_of_its_oxygens_on_Si": 0.47, "share_of_its_oxygens_on_Hf": 0.47}}, "Si_O_Si_bridges": 41, "oxygens_on_one_Si": 14, "O_O_bonds": 0}, "structure_from_the_learned_potentials": {"cell_angstrom": [10.5, 10.5, 28.0], "elements": "Si Si O O O O Si Si O Si Si Si O O Si O O O O O Si Si Si O Si Si O O Si Si O Si O O O O O Si Si O O O O O O O O O O O Si O Si O O O Si O O O Si O O O O O O O O Si Si O O O O O O O O Hf Hf O Hf Hf O O Hf O O Hf Hf O O O Hf O O O O O O O Hf O O Hf Hf Hf Hf O O Hf Hf O O O Hf Hf O O O O O O Hf O O Hf Hf O O O O Hf O O Hf O O O Hf O Hf O O O O O O O Ti O Ti Ti O Ti", "tags": "010100010111011111010101011000001110111100011011101101011010000110011010122222112222222112211212121211111112222112212221112122121212211111221111111111111111", "positions_angstrom": [[0.085, 1.847, 6.415], [1.017, 8.114, 9.423], [5.733, 1.923, 9.078], [1.334, 1.97, 11.058], [9.48, 2.924, 5.784], [9.494, 8.159, 6.355], [8.336, 3.964, 6.411], [1.898, 8.446, 12.16], [6.788, 7.422, 6.125], [2.657, 2.91, 11.292], [6.83, 1.47, 10.183], [3.433, 1.57, 13.923], [6.843, 3.628, 5.836], [1.855, 6.852, 12.059], [4.659, 7.844, 11.487], [2.311, 4.428, 11.702], [4.377, 5.941, 15.112], [8.041, 9.606, 12.955], [8.656, 5.58, 6.306], [6.038, 8.472, 11.974], [0.212, 9.227, 6.706], [9.242, 4.584, 11.297], [4.4, 2.756, 8.683], [8.674, 3.393, 12.368], [8.275, 7.118, 6.787], [8.775, 7.072, 9.849], [1.2, 8.969, 10.782], [4.267, 8.167, 5.344], [3.259, 9.254, 6.094], [3.869, 7.798, 8.462], [1.657, 8.867, 5.983], [5.261, 3.991, 6.097], [7.261, 1.874, 14.152], [8.285, 5.688, 10.615], [1.139, 8.863, 13.499], [4.216, 2.88, 5.472], [3.475, 8.817, 12.047], [6.177, 0.972, 15.003], [7.113, 2.932, 12.913], [3.571, 3.136, 9.98], [1.594, 2.156, 5.866], [10.28, 0.24, 6.219], [2.362, 7.375, 8.89], [4.693, 7.847, 9.851], [2.268, 0.534, 14.263], [8.092, 7.309, 8.407], [8.358, 1.67, 9.628], [3.535, 2.188, 12.438], [6.541, 2.308, 11.538], [3.715, 9.208, 7.664], [9.764, 6.12, 18.161], [8.404, 8.332, 10.74], [5.203, 6.975, 6.023], [3.324, 2.743, 15.089], [8.313, 3.641, 7.991], [6.519, 9.943, 15.318], [7.362, 9.261, 11.558], [0.012, 2.103, 8.017], [10.379, 6.963, 9.63], [4.516, 6.73, 7.463], [3.172, 1.799, 6.143], [5.078, 5.465, 5.397], [3.427, 1.845, 7.754], [6.272, 4.188, 13.381], [9.894, 3.65, 10.132], [3.462, 0.288, 5.587], [4.916, 3.97, 7.71], [4.858, 0.863, 14.101], [6.822, 10.417, 10.561], [9.313, 2.744, 8.885], [1.428, 5.426, 12.598], [0.502, 9.185, 8.325], [9.611, 9.198, 15.222], [4.318, 4.312, 20.843], [1.841, 2.556, 22.601], [4.65, 6.061, 22.655], [9.9, 2.554, 22.656], [1.842, 6.059, 22.602], [5.791, 1.528, 16.494], [7.763, 8.594, 14.674], [3.208, 9.558, 21.128], [7.09, 9.56, 22.6], [5.795, 7.807, 22.23], [0.544, 4.303, 22.231], [4.318, 0.809, 20.844], [1.79, 7.809, 20.643], [0.543, 7.805, 22.23], [3.185, 0.741, 17.093], [8.454, 0.859, 17.094], [0.546, 0.804, 22.231], [8.458, 9.557, 21.128], [0.632, 0.161, 16.573], [5.746, 6.129, 18.629], [9.57, 0.806, 20.843], [4.098, 2.631, 17.215], [7.04, 7.805, 20.643], [0.172, 2.918, 15.718], [1.841, 9.556, 22.601], [0.422, 9.56, 18.804], [7.092, 6.06, 22.603], [7.753, 3.976, 16.887], [2.948, 9.478, 18.983], [6.643, 4.25, 18.48], [5.284, 7.846, 16.921], [5.571, 2.473, 18.757], [1.537, 7.79, 18.612], [1.44, 4.25, 18.62], [3.207, 6.06, 21.128], [5.793, 0.807, 22.231], [4.65, 9.557, 22.655], [7.088, 2.556, 22.6], [4.056, 9.423, 17.297], [9.486, 9.509, 17.28], [9.901, 6.055, 22.653], [1.79, 4.308, 20.645], [2.753, 7.857, 16.992], [8.457, 2.554, 21.129], [8.458, 6.055, 21.128], [4.648, 2.561, 22.656], [8.159, 9.564, 18.986], [2.876, 2.61, 18.925], [10.306, 7.466, 17.418], [9.568, 4.303, 20.844], [8.163, 2.598, 19.026], [3.208, 2.56, 21.128], [7.04, 0.807, 20.644], [10.171, 0.749, 13.344], [5.793, 4.309, 22.232], [9.27, 2.772, 17.144], [7.038, 4.309, 20.645], [8.294, 6.151, 18.846], [1.79, 0.81, 20.643], [9.569, 7.806, 20.841], [6.76, 7.921, 18.406], [10.353, 5.262, 12.202], [2.912, 6.009, 18.882], [6.916, 0.918, 18.492], [5.102, 4.327, 17.095], [4.319, 7.809, 20.842], [9.9, 9.555, 22.655], [1.561, 0.743, 18.402], [0.44, 6.066, 19.296], [4.187, 6.143, 17.126], [5.647, 9.764, 18.492], [1.094, 2.958, 13.436], [7.908, 8.171, 16.807], [6.933, 6.878, 14.179], [0.388, 2.425, 18.47], [1.559, 5.312, 14.215], [4.667, 6.399, 12.212], [1.628, 3.742, 15.153], [10.192, 4.731, 17.461], [0.038, 2.17, 12.362], [5.523, 5.849, 13.759], [2.475, 4.263, 16.876], [0.616, 10.259, 14.558]]}, "structure_after_r2SCAN": {"cell_angstrom": [10.5, 10.5, 28.0], "elements": "Si Si O O O O Si Si O Si Si Si O O Si O O O O O Si Si Si O Si Si O O Si Si O Si O O O O O Si Si O O O O O O O O O O O Si O Si O O O Si O O O Si O O O O O O O O Si Si O O O O O O O O Hf Hf O Hf Hf O O Hf O O Hf Hf O O O Hf O O O O O O O Hf O O Hf Hf Hf Hf O O Hf Hf O O O Hf Hf O O O O O O Hf O O Hf Hf O O O O Hf O O Hf O O O Hf O Hf O O O O O O O Ti O Ti Ti O Ti", "tags": "010100010111011111010101011000001110111100011011101101011010000110011010122222112222222112211212121211111112222112212221112122121212211111221111111111111111", "positions_angstrom": [[0.085, 1.847, 6.415], [1.049, 8.158, 9.437], [5.733, 1.923, 9.078], [1.419, 2.12, 11.047], [9.48, 2.924, 5.784], [9.494, 8.159, 6.355], [8.336, 3.964, 6.411], [1.992, 8.589, 12.11], [6.788, 7.422, 6.125], [2.739, 3.058, 11.274], [6.838, 1.516, 10.185], [3.604, 1.766, 13.876], [6.843, 3.628, 5.836], [1.881, 7.002, 11.962], [4.724, 7.891, 11.463], [2.411, 4.584, 11.652], [4.574, 6.158, 15.059], [8.109, 9.72, 12.918], [8.656, 5.58, 6.306], [6.122, 8.478, 11.954], [0.212, 9.227, 6.706], [9.306, 4.68, 11.239], [4.4, 2.756, 8.683], [8.753, 3.517, 12.331], [8.275, 7.118, 6.787], [8.796, 7.143, 9.843], [1.29, 9.104, 10.733], [4.267, 8.167, 5.344], [3.259, 9.254, 6.094], [3.869, 7.798, 8.462], [1.657, 8.867, 5.983], [5.261, 3.991, 6.097], [7.435, 2.0, 14.092], [8.302, 5.772, 10.624], [1.279, 9.04, 13.461], [4.216, 2.88, 5.472], [3.579, 8.904, 12.024], [6.349, 1.127, 14.95], [7.214, 3.052, 12.865], [3.608, 3.261, 9.942], [1.594, 2.156, 5.866], [10.28, 0.24, 6.219], [2.362, 7.375, 8.89], [4.718, 7.872, 9.833], [2.43, 0.743, 14.199], [8.092, 7.309, 8.407], [8.372, 1.682, 9.642], [3.668, 2.358, 12.385], [6.608, 2.411, 11.516], [3.715, 9.208, 7.664], [10.031, 6.392, 18.086], [8.45, 8.438, 10.695], [5.203, 6.975, 6.023], [3.528, 2.968, 15.01], [8.313, 3.641, 7.991], [6.656, 10.092, 15.285], [7.405, 9.329, 11.546], [0.012, 2.103, 8.017], [10.402, 7.022, 9.672], [4.516, 6.73, 7.463], [3.172, 1.799, 6.143], [5.078, 5.465, 5.397], [3.427, 1.845, 7.754], [6.371, 4.298, 13.362], [9.911, 3.712, 10.079], [3.462, 0.288, 5.587], [4.916, 3.97, 7.71], [5.022, 1.043, 14.054], [6.793, 10.475, 10.587], [9.313, 2.744, 8.885], [1.504, 5.574, 12.526], [0.502, 9.185, 8.325], [9.766, 9.439, 15.159], [4.595, 4.585, 20.76], [2.119, 2.83, 22.518], [4.928, 6.335, 22.571], [10.178, 2.828, 22.572], [2.119, 6.332, 22.518], [5.994, 1.724, 16.428], [7.93, 8.741, 14.665], [3.485, 9.832, 21.044], [7.368, 9.834, 22.516], [6.073, 8.081, 22.146], [0.821, 4.577, 22.147], [4.595, 1.083, 20.761], [2.068, 8.083, 20.559], [0.82, 8.079, 22.146], [3.412, 1.008, 17.018], [8.682, 1.112, 17.019], [0.824, 1.078, 22.147], [8.736, 9.831, 21.044], [0.854, 0.386, 16.492], [6.005, 6.381, 18.572], [9.848, 1.08, 20.76], [4.34, 2.896, 17.136], [7.318, 8.078, 20.559], [0.428, 3.135, 15.695], [2.119, 9.83, 22.518], [0.676, 9.824, 18.736], [7.369, 6.334, 22.519], [7.996, 4.226, 16.81], [3.222, 9.741, 18.895], [6.896, 4.502, 18.404], [5.536, 8.094, 16.874], [5.824, 2.726, 18.673], [1.806, 8.066, 18.527], [1.692, 4.511, 18.543], [3.484, 6.334, 21.045], [6.07, 1.081, 22.147], [4.927, 9.831, 22.571], [7.366, 2.83, 22.516], [4.329, 9.704, 17.193], [9.72, 9.76, 17.219], [10.178, 6.329, 22.569], [2.068, 4.582, 20.561], [3.014, 8.147, 16.902], [8.734, 2.828, 21.046], [8.735, 6.329, 21.044], [4.925, 2.835, 22.573], [8.416, 9.823, 18.91], [3.137, 2.894, 18.846], [10.576, 7.732, 17.336], [9.845, 4.577, 20.761], [8.418, 2.869, 18.948], [3.485, 2.834, 21.044], [7.318, 1.081, 20.56], [10.288, 0.92, 13.315], [6.07, 4.583, 22.148], [9.511, 3.024, 17.094], [7.315, 4.583, 20.562], [8.57, 6.427, 18.784], [2.068, 1.084, 20.56], [9.846, 8.08, 20.757], [6.999, 8.178, 18.36], [10.44, 5.338, 12.129], [3.17, 6.278, 18.795], [7.157, 1.176, 18.422], [5.349, 4.584, 17.032], [4.596, 8.083, 20.758], [10.178, 9.829, 22.571], [1.809, 0.998, 18.324], [0.705, 6.342, 19.225], [4.443, 6.403, 17.071], [5.902, 10.031, 18.418], [1.219, 3.157, 13.404], [8.148, 8.384, 16.765], [7.143, 7.01, 14.126], [0.642, 2.676, 18.409], [1.665, 5.534, 14.141], [4.723, 6.451, 12.2], [1.846, 3.988, 15.094], [10.435, 4.985, 17.41], [0.148, 2.348, 12.352], [5.701, 6.001, 13.707], [2.713, 4.523, 16.792], [0.785, 10.453, 14.511]]}, "run_times": ["melt and quench of 2 cells with the learned potential PET-MAD, 64 runs (156 atoms): 2,020 to 5,730 s each on 4 vCPUs (AMD EPYC, Intel Xeon).", "r²SCAN relaxation, 128 runs (156 atoms): 102 to 724 s each on 16 vCPUs (AMD EPYC, Intel Xeon).", "HSE06 single point, 4 runs (156 atoms): 364 to 575 s each on 16 vCPUs (AMD EPYC)."]}